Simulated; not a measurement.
{"material": "amorphous SiO₂/largely crystalline HfO₂ with an oxide layer of 75% Al and 25% La", "family": "dipole layers between amorphous silica and largely crystalline hafnia", "design": {"dopant": "Al", "codopant": "La", "share": 25}, "added_cations_1e14_per_cm2": {"Al": 5.44, "La": 1.81}, "method": "Learned potentials made this structure. NEP89 quenched the two films, and PET-MAD relaxed them, and then, with every mass set to 25 u, melted the middle of the stack at 5000 K, held it at 3200 K for 4.5 ps, cooled it to 1400 K in 9 ps and then to 100 K, and relaxed it. r²SCAN at 500 eV (PAW, Γ point, dipole correction) then relaxed it for up to 12 steps, towards 0.12 eV/Å. Atoms tagged 0 stayed where the potentials put them, and those tagged 2 moved as one body. The undoped stacks' and crystalline oxides' values were calculated beforehand in the DFT code, with the same PAW files. A threshold shift is the vacuum step of a blank, which is the same stack with a layer of HfO₂, less this stack's.", "check_against_measurements": "This method missed its check: for six elements, differences between mean shifts were 0.32 V off, where 0.25 was allowed and predicting no change gives 0.44. That supports a large change's direction, and not its size. The other quantities are unchecked. Measured with Al alone, in other stacks: +40 mV for each 10¹⁴/cm² (Suarez-Segovia et al., IEEE Electron Device Letters), and +0.12 V for 0.56 nm of its oxide (Zheng et al., IEEE Transactions on Electron Devices, 2022).", "limits": "There is no silicon channel, gate metal or fixed charge, and the layer was put at the interface by hand. The potentials have no explicit long-range electrostatics. PET-MAD's energies favour large dipoles more than r²SCAN's do, so it probably exaggerates differences between layers. The slab's free faces can set its gap. The melt's height is fixed by an assumed volume for each oxide, which the added thickness mostly repeats.", "note": "This is one small glass. Its step scatters from glass to glass by 0.6 to 1.2 V, depending on the layer, so only the mean of many is a prediction. A state's shares are as the DFT code divides it among the atoms, and another division would give other shares.", "zero_of_the_shifts": "The blank only adds HfO₂ to HfO₂, which should shift nothing, yet its vacuum step lies 0.26 ± 0.05 V from that of the stack with no layer, for an unknown cause. So the zero of these shifts is unsure by about that much, and those from the blank were mostly more negative than the measured ones. This layer's mean shift is negative from the blank and positive from the stack with no layer, so the calculation doesn't show which way it moves a threshold.", "threshold_shift_of_all_cells_V": {"mean": -0.22, "standard_error": 0.081, "cells": 126, "mean_from_the_stack_with_no_layer": 0.052}, "r2SCAN": {"vacuum_step_hafnia_less_silica_eV": -2.327, "slab_gap_eV": 4.035, "highest_filled_state_shares": {"Si": 0.03, "O": 0.95, "Hf": 0.0, "Al": 0.01, "La": 0.0}, "lowest_empty_state_shares": {"Si": 0.0, "O": 0.4, "Hf": 0.6, "Al": 0.0, "La": 0.0}, "threshold_shift_V": 0.847, "largest_force_left_eV_per_angstrom": 0.094, "dopants": {"Al": {"effective_coordination_number": 4.38, "oxygen_bond_angstrom": 1.815, "share_of_its_oxygens_on_Si": 0.62, "share_of_its_oxygens_on_Hf": 0.46}, "La": {"effective_coordination_number": 3.91, "oxygen_bond_angstrom": 2.309, "share_of_its_oxygens_on_Si": 0.78, "share_of_its_oxygens_on_Hf": 0.33}}, "Si_O_Si_bridges": 39, "oxygens_on_one_Si": 19, "O_O_bonds": 0}, "structure_from_the_learned_potentials": {"cell_angstrom": [10.5, 10.5, 29.0], "elements": "Si O Si O O O O O O Si O O Si O O O Si O O O Si O O O Si O O O O O Si O Si Si Si Si Si Si O O O O O Si Si O O O Si O O Si O Si Si O O Si O Si O O O O Si O O O O O Si O O Hf O O O O O O O O Hf Hf O Hf O O Hf O O O O O O O O O Hf Hf Hf Hf Hf Hf Hf O Hf O O O O O Hf Hf Hf Hf O O O Hf O O O Hf O O O Hf O O O O O Hf Hf O O O O Hf O Hf O O O O O O Al Al O Al Al O La O Al Al O O La O O O", "tags": "00101001100001000111111100000101000011100011011011010110011001000110111021122122111211212121211222121211122111121121221122221122221212211212122111111111111111111111", "positions_angstrom": [[4.132, 8.754, 6.192], [2.688, 8.373, 5.49], [2.835, 8.752, 13.613], [7.721, 10.191, 6.553], [0.273, 9.082, 10.882], [3.812, 10.216, 6.8], [1.936, 1.716, 6.311], [2.286, 1.244, 11.111], [8.291, 4.872, 14.312], [5.612, 3.394, 6.904], [0.353, 2.418, 8.4], [10.269, 0.332, 6.906], [8.254, 7.881, 8.728], [9.493, 2.354, 10.572], [8.756, 3.938, 8.163], [3.432, 5.638, 8.61], [9.342, 2.672, 8.994], [4.516, 10.467, 10.331], [3.391, 8.974, 12.116], [4.411, 2.72, 10.532], [4.316, 8.906, 10.799], [5.788, 5.284, 10.474], [9.004, 4.295, 11.964], [1.558, 6.731, 10.544], [0.407, 1.832, 6.862], [3.043, 1.366, 8.58], [9.001, 9.326, 8.71], [4.945, 4.82, 6.481], [0.233, 7.231, 5.812], [6.975, 2.993, 10.844], [9.237, 6.753, 6.25], [3.591, 8.031, 9.68], [8.638, 3.799, 6.536], [2.546, 6.866, 9.235], [3.883, 5.871, 7.055], [1.753, 7.31, 6.338], [0.622, 7.68, 11.6], [1.211, 4.068, 14.864], [5.642, 8.019, 11.139], [9.83, 2.774, 6.035], [2.514, 5.866, 6.16], [5.71, 3.415, 8.508], [8.377, 1.775, 12.819], [5.31, 10.173, 15.196], [7.04, 8.724, 6.334], [5.441, 8.701, 19.435], [2.862, 7.208, 14.336], [8.46, 1.379, 8.516], [5.686, 3.658, 10.111], [1.794, 5.203, 15.98], [4.424, 7.41, 7.08], [6.539, 6.668, 11.019], [5.634, 8.903, 5.53], [6.966, 5.823, 14.057], [8.362, 2.898, 11.671], [9.16, 6.843, 7.873], [8.917, 5.226, 5.822], [3.57, 1.335, 10.15], [7.799, 7.137, 10.089], [3.354, 1.25, 7.012], [6.888, 8.104, 7.856], [2.143, 10.351, 14.106], [7.098, 3.296, 6.239], [4.581, 2.198, 6.5], [8.854, 0.055, 7.666], [6.685, 10.425, 14.438], [8.624, 7.58, 17.492], [1.863, 7.658, 7.957], [7.053, 6.354, 12.536], [5.545, 5.308, 14.516], [8.587, 6.664, 16.118], [8.114, 7.74, 5.588], [9.264, 1.582, 23.455], [7.203, 1.804, 17.815], [0.228, 5.083, 19.715], [6.455, 1.58, 23.506], [9.265, 5.085, 23.453], [8.137, 8.564, 19.82], [1.525, 3.331, 21.694], [4.02, 8.581, 23.456], [2.927, 8.491, 19.868], [1.66, 1.281, 16.172], [1.653, 8.5, 18.18], [0.059, 10.329, 23.082], [2.276, 2.986, 14.308], [4.518, 3.278, 19.334], [4.015, 1.587, 23.451], [2.978, 5.134, 19.82], [7.892, 1.582, 21.983], [3.032, 1.59, 19.873], [4.056, 6.83, 21.497], [6.062, 6.706, 17.925], [9.271, 8.583, 23.456], [4.451, 1.034, 15.372], [2.882, 10.249, 17.981], [4.012, 5.085, 23.457], [6.454, 5.08, 23.507], [4.05, 3.338, 21.497], [0.591, 10.156, 15.647], [5.309, 6.831, 23.082], [6.933, 8.64, 18.073], [2.644, 5.082, 21.981], [9.733, 3.302, 19.428], [9.629, 6.822, 19.392], [4.422, 6.797, 19.44], [6.775, 3.332, 21.693], [0.062, 6.831, 23.078], [0.288, 10.212, 17.678], [0.806, 5.234, 13.754], [8.166, 1.638, 19.779], [0.254, 1.467, 19.581], [9.301, 3.33, 21.499], [1.772, 5.056, 18.171], [1.783, 1.631, 18.177], [7.892, 5.082, 21.982], [4.198, 10.313, 19.443], [9.304, 10.33, 21.498], [1.206, 5.082, 23.504], [8.756, 3.038, 17.718], [9.479, 10.328, 19.358], [1.205, 1.58, 23.51], [6.461, 8.583, 23.508], [6.778, 10.33, 21.69], [5.305, 3.332, 23.08], [8.178, 5.181, 19.648], [8.007, 10.386, 17.861], [6.78, 6.833, 21.696], [5.312, 10.33, 23.081], [1.528, 10.332, 21.694], [4.055, 10.328, 21.499], [0.183, 8.619, 19.628], [9.305, 6.833, 21.496], [6.13, 3.55, 17.951], [2.648, 8.583, 21.982], [2.641, 1.582, 21.983], [5.462, 1.322, 18.944], [0.721, 3.355, 18.0], [1.531, 6.833, 21.688], [9.923, 6.783, 15.269], [0.055, 3.33, 23.082], [9.588, 0.113, 14.519], [7.897, 8.582, 21.984], [1.212, 8.58, 23.505], [3.179, 3.286, 17.901], [5.485, 5.082, 19.705], [3.213, 6.861, 17.814], [4.347, 9.056, 14.474], [0.615, 6.739, 17.991], [8.038, 0.998, 14.372], [9.651, 5.415, 13.072], [5.658, 9.375, 16.636], [1.196, 6.776, 14.943], [8.698, 3.684, 15.921], [1.388, 8.364, 16.056], [4.631, 6.945, 15.771], [9.885, 6.82, 12.103], [6.861, 5.12, 18.411], [2.848, 1.438, 14.871], [10.32, 3.42, 15.346], [7.302, 7.086, 15.158], [0.426, 0.465, 11.934], [7.711, 2.162, 15.708], [1.206, 8.254, 13.107], [8.158, 5.223, 16.83]]}, "structure_after_r2SCAN": {"cell_angstrom": [10.5, 10.5, 29.0], "elements": "Si O Si O O O O O O Si O O Si O O O Si O O O Si O O O Si O O O O O Si O Si Si Si Si Si Si O O O O O Si Si O O O Si O O Si O Si Si O O Si O Si O O O O Si O O O O O Si O O Hf O O O O O O O O Hf Hf O Hf O O Hf O O O O O O O O O Hf Hf Hf Hf Hf Hf Hf O Hf O O O O O Hf Hf Hf Hf O O O Hf O O O Hf O O O Hf O O O O O Hf Hf O O O O Hf O Hf O O O O O O Al Al O Al Al O La O Al Al O O La O O O", "tags": "00101001100001000111111100000101000011100011011011010110011001000110111021122122111211212121211222121211122111121121221122221122221212211212122111111111111111111111", "positions_angstrom": [[4.132, 8.754, 6.192], [2.688, 8.373, 5.49], [2.975, 8.863, 13.531], [7.721, 10.191, 6.553], [0.388, 9.134, 10.838], [3.812, 10.216, 6.8], [1.936, 1.716, 6.311], [2.381, 1.248, 11.126], [8.458, 4.941, 14.23], [5.612, 3.394, 6.904], [0.353, 2.418, 8.4], [10.269, 0.332, 6.906], [8.254, 7.881, 8.728], [9.526, 2.374, 10.563], [8.756, 3.938, 8.163], [3.432, 5.638, 8.61], [9.342, 2.672, 8.994], [4.595, 10.484, 10.227], [3.464, 9.066, 12.026], [4.465, 2.713, 10.542], [4.37, 8.934, 10.708], [5.776, 5.308, 10.443], [9.112, 4.403, 11.848], [1.584, 6.745, 10.563], [0.407, 1.832, 6.862], [3.043, 1.366, 8.58], [9.001, 9.326, 8.71], [4.945, 4.82, 6.481], [0.233, 7.231, 5.812], [7.029, 3.076, 10.83], [9.237, 6.753, 6.25], [3.604, 8.035, 9.647], [8.638, 3.799, 6.536], [2.546, 6.866, 9.235], [3.883, 5.871, 7.055], [1.753, 7.31, 6.338], [0.686, 7.748, 11.585], [1.394, 4.207, 14.726], [5.68, 8.041, 11.08], [9.83, 2.774, 6.035], [2.514, 5.866, 6.16], [5.71, 3.415, 8.508], [8.462, 1.925, 12.806], [5.459, 10.292, 15.093], [7.04, 8.724, 6.334], [5.674, 8.833, 19.302], [3.056, 7.289, 14.165], [8.46, 1.379, 8.516], [5.706, 3.68, 10.099], [1.974, 5.348, 15.825], [4.424, 7.41, 7.08], [6.55, 6.675, 10.981], [5.634, 8.903, 5.53], [7.1, 5.85, 14.013], [8.426, 3.007, 11.634], [9.16, 6.843, 7.873], [8.917, 5.226, 5.822], [3.629, 1.34, 10.122], [7.83, 7.122, 10.083], [3.354, 1.25, 7.012], [6.888, 8.104, 7.856], [2.298, 10.463, 13.98], [7.098, 3.296, 6.239], [4.581, 2.198, 6.5], [8.854, 0.055, 7.666], [6.841, 10.507, 14.331], [8.82, 7.7, 17.352], [1.863, 7.658, 7.957], [7.053, 6.36, 12.496], [5.739, 5.29, 14.588], [8.766, 6.765, 15.994], [8.114, 7.74, 5.588], [9.518, 1.718, 23.296], [7.422, 1.923, 17.692], [0.457, 5.218, 19.55], [6.709, 1.716, 23.347], [9.519, 5.22, 23.294], [8.37, 8.697, 19.666], [1.779, 3.467, 21.535], [4.275, 8.716, 23.298], [3.159, 8.631, 19.709], [1.847, 1.411, 16.015], [1.87, 8.632, 18.028], [0.314, 10.465, 22.923], [2.468, 3.137, 14.173], [4.746, 3.41, 19.174], [4.27, 1.723, 23.292], [3.211, 5.267, 19.663], [8.147, 1.718, 21.824], [3.266, 1.72, 19.712], [4.31, 6.966, 21.338], [6.271, 6.833, 17.788], [9.525, 8.719, 23.297], [4.612, 1.16, 15.228], [3.098, 10.378, 17.817], [4.266, 5.22, 23.298], [6.708, 5.216, 23.348], [4.304, 3.474, 21.338], [0.781, 10.275, 15.504], [5.564, 6.967, 22.923], [7.139, 8.773, 17.925], [2.898, 5.218, 21.822], [9.976, 3.423, 19.269], [9.851, 6.96, 19.228], [4.658, 6.927, 19.287], [7.03, 3.467, 21.534], [0.316, 6.967, 22.919], [0.496, 10.329, 17.53], [0.96, 5.347, 13.598], [8.408, 1.766, 19.638], [0.497, 1.591, 19.423], [9.556, 3.466, 21.34], [1.984, 5.194, 18.017], [2.012, 1.769, 18.012], [8.146, 5.218, 21.823], [4.421, 10.441, 19.275], [9.558, 10.466, 21.339], [1.46, 5.218, 23.345], [8.987, 3.147, 17.578], [9.71, 10.455, 19.198], [1.459, 1.716, 23.351], [6.716, 8.719, 23.349], [7.033, 10.466, 21.531], [5.559, 3.468, 22.921], [8.401, 5.325, 19.507], [8.222, 10.508, 17.717], [7.034, 6.968, 21.537], [5.566, 10.466, 22.922], [1.783, 10.468, 21.535], [4.309, 10.464, 21.34], [0.415, 8.751, 19.482], [9.559, 6.969, 21.337], [6.365, 3.675, 17.831], [2.902, 8.718, 21.824], [2.895, 1.718, 21.824], [5.684, 1.449, 18.801], [0.954, 3.487, 17.847], [1.785, 6.969, 21.529], [10.099, 6.888, 15.152], [0.31, 3.466, 22.924], [9.746, 0.237, 14.422], [8.151, 8.718, 21.825], [1.466, 8.716, 23.346], [3.414, 3.423, 17.738], [5.716, 5.213, 19.568], [3.425, 6.997, 17.673], [4.485, 9.172, 14.388], [0.829, 6.88, 17.837], [8.178, 1.092, 14.306], [9.778, 5.491, 12.974], [5.817, 9.524, 16.543], [1.35, 6.931, 14.73], [8.89, 3.79, 15.802], [1.602, 8.487, 15.898], [4.774, 7.035, 15.638], [9.903, 6.966, 12.106], [7.084, 5.252, 18.267], [3.022, 1.571, 14.7], [10.508, 3.545, 15.208], [7.465, 7.163, 15.044], [0.456, 0.541, 11.852], [7.88, 2.272, 15.617], [1.289, 8.307, 13.114], [8.359, 5.332, 16.727]]}, "run_times": ["melt and quench of 2 cells with the learned potential PET-MAD, 64 runs (164 atoms): 3,128 to 5,920 s each on 4 vCPUs (AMD EPYC).", "r²SCAN relaxation, 128 runs (164 atoms): 128 to 1,549 s each on 16 vCPUs (AMD EPYC, Intel Xeon).", "HSE06 single point, 4 runs (164 atoms): 584 to 747 s each on 16 vCPUs (Intel Xeon)."]}